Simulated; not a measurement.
{"formula": "Pd2CuGe", "space_group": "Cmcm", "property": "relaxed structure and formation energy", "method": {"name": "r²SCAN", "program": "dft", "known_error": "On alloys and other crystals with few anions or none in our tests, it missed measured formation enthalpies by 0.05 eV per atom and volumes by 1.5% on average. Its competing phases and elements may have used any of our builds. Put on one zero, their energies agreed within 0.13 meV per atom in nine of ten, but about one magnetic run in fifty ended in another state."}, "notes": ["A learned potential took the relaxation's first steps, and DFT finished it. No distortion of lower symmetry was looked for, except any that an order of spins or orbitals brings, so the crystal may be unstable against one.", "The hull is built from a list of measured and predicted phases of these elements, in the same method. Most of those were relaxed by a learned potential and then loosely by DFT, which in a few left the potential's cell as it was.", "In our tests the cohesive energies of 22 transition metals missed by 0.4 eV per atom on average, and a compound carries its elements' errors in proportion.", "The states at the Fermi level are averaged over about 0.1 eV.", "The formation energy is relative to fcc Pd (ferromagnetic in r²SCAN, unlike the real metal; the moments lower that metal by about 10 meV per Pd atom), fcc Cu and diamond Ge.", "Our list of phases has no other structure of this formula, so none was compared."], "values": {"formation_energy_eV_per_atom": -0.316, "energy_above_hull_meV_per_atom": 75, "cohesive_energy_eV_per_atom": 4.31, "band_gap_eV": 0.0, "states_at_fermi_level_per_eV_per_atom": 0.49, "unenhanced_sommerfeld_coefficient_mJ_per_K2_per_mol_of_atoms": 1.16, "density_g_per_cm3": 10.3, "volume_Å3_per_atom": 14.07, "magnetic_order": "none", "dimensions_of_bonding": 3, "is_polar": false, "nearest_neighbours_Å": {"Cu–Cu": 2.5, "Pd–Ge": 2.54}, "neighbours": {"Pd": "4 Ge (3 at 2.54 and 1 at 2.92 Å), 4 Cu (1 at 2.69, 1 at 2.72 and 2 at 2.85 Å) and 5 Pd (2 at 2.79, 2 at 2.90 and 1 at 3.00 Å)", "Cu": "2 Cu at 2.50 Å, 2 Ge at 2.63 Å and 8 Pd (2 at 2.69, 2 at 2.72 and 4 at 2.85 Å)", "Ge": "8 Pd (6 at 2.54 and 2 at 2.92 Å) and 2 Cu at 2.63 Å"}, "shortest_distances_of_other_pairs_Å": {"Ge–Ge": 3.62}, "lowest_mixture_of_other_formulas": [{"formula": "Pd2Ge", "space_group": "P-62m", "share_of_atoms": 0.75, "formation_energy_eV_per_atom": -0.522, "structure_is_from": "the Materials Project"}, {"formula": "Cu", "share_of_atoms": 0.25}], "energy_above_that_mixture_meV_per_atom": 75}, "structure": {"cell": {"a": 7.085, "b": 8.04, "c": 3.952}, "sites": [["Pd", "8g", 0.2119, 0.1225, 0.25], ["Cu", "4c", 0, 0.4043, 0.25], ["Ge", "4c", 0, 0.8111, 0.25]], "relaxed_in": "r²SCAN", "before_relaxation": {"source": "a calculated one from the Alexandria database", "space_group": "Cmcm", "cell": {"a": 7.093, "b": 8.169, "c": 4.018}, "sites": [["Pd", "8g", 0.2128, 0.1222, 0.25], ["Cu", "4c", 0, 0.4028, 0.25], ["Ge", "4c", 0, 0.8162, 0.25]]}}, "notes_on_the_results": {"notes": ["No lower state came from starting with parallel spins."]}, "run_times": {"relaxation_and_ground_state": ["The learned potential PET-MAD, first guess at the structure, which DFT may not use (8 atoms): 10 s on 4 vCPUs (Intel Xeon).", "r²SCAN single point, 5 runs (8 atoms): from 12 s (300 k-points, light settings) to 25 s (792 k-points) on 4 vCPUs (AMD EPYC), summing to 83 s.", "r²SCAN relaxation, 2 runs (8 atoms): 10 s (336 k-points, 8 steps) and 15 s (792 k-points, 5 steps) on 16 vCPUs (AMD EPYC).", "r²SCAN single point with band energies (8 atoms, 384 k-points, bands at 317 k-points): 10 s on 16 vCPUs (AMD EPYC).", "Together these used 16 vCPU-minutes."]}}